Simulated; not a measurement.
{"formula": "Ba3Rh2Hg2", "space_group": "C2/m", "property": "relaxed structure and formation energy", "method": {"name": "r²SCAN", "program": "our DFT code", "known_error": "On alloys and other crystals with few anions or none in our tests, it missed measured formation enthalpies by 0.05 eV per atom and volumes by 1.5% on average. Its competing phases and elements may have used any of our builds. Put on one zero, their energies agreed within 0.13 meV per atom in nine of ten, but about one magnetic run in fifty ended in another state."}, "notes": ["A learned potential took the relaxation's first steps, and DFT finished it. No distortion of lower symmetry was looked for, except any that an order of spins or orbitals brings, so the crystal may be unstable against one.", "In our tests the cohesive energies of 22 transition metals missed by 0.4 eV per atom on average, and a compound carries its elements' errors in proportion.", "The states at the Fermi level are averaged over about 0.1 eV.", "A label such as Ba1 counts that element's sites, in the structure's order.", "The formation energy is relative to bcc Ba, fcc Rh and solid Hg.", "Our list of phases has no other structure of this formula, so none was compared."], "structure": {"cell": {"a": 12.292, "b": 4.45, "c": 9.056, "beta": 115.17}, "sites": [["Ba", "2a", 0, 0, 0], ["Ba", "4i", 0.1939, 0, 0.6702], ["Rh", "4i", 0.2974, 0, 0.0545], ["Hg", "4i", 0.4822, 0, 0.6834]], "relaxed_in": "r²SCAN", "before_relaxation": {"source": "a calculated one from the Alexandria database", "space_group": "C2/m", "cell": {"a": 12.401, "b": 4.485, "c": 9.131, "beta": 114.93}, "sites": [["Ba", "2a", 0, 0, 0], ["Ba", "4i", 0.1936, 0, 0.6691], ["Rh", "4i", 0.2976, 0, 0.0559], ["Hg", "4i", 0.4804, 0, 0.6808]]}}, "values": {"formation_energy_eV_per_atom": -0.429, "energy_above_hull_meV_per_atom": 0, "cohesive_energy_eV_per_atom": 2.99, "band_gap_eV": 0.0, "states_at_fermi_level_per_eV_per_atom": 0.76, "unenhanced_sommerfeld_coefficient_mJ_per_K2_per_mol_of_atoms": 1.79, "density_g_per_cm3": 7.55, "volume_Å3_per_atom": 32.02, "magnetic_order": "none", "formation_energy_with_spin_orbit_eV_per_atom": -0.459, "band_gap_with_spin_orbit_eV": 0.0, "states_at_fermi_level_with_spin_orbit_per_eV_per_atom": 0.71, "dimensions_of_bonding": 3, "is_polar": false, "nearest_neighbours_Å": {"Rh–Rh": 2.51, "Rh–Hg": 2.74, "Ba–Rh": 3.16}, "neighbours": {"Ba1": "6 Rh (2 at 3.47 and 4 at 3.53 Å) and 4 Hg at 3.56 Å", "Ba2": "3 Rh (1 at 3.16 and 2 at 3.31 Å) and 5 Hg (2 at 3.46, 1 at 3.50 and 2 at 3.74 Å)", "Rh": "2 Rh at 2.51 Å, 1 Hg at 2.74 Å and 6 Ba at 3.16 to 3.53 Å", "Hg": "1 Rh at 2.74 Å, 7 Ba at 3.46 to 3.74 Å and 1 Hg at 3.53 Å"}, "lowest_mixture_of_other_formulas": [{"formula": "BaHg", "space_group": "Pm-3m", "share_of_atoms": 0.571, "formation_energy_eV_per_atom": -0.593, "structure_is_from": "the Materials Project"}, {"formula": "BaRh2", "space_group": "P4_332", "share_of_atoms": 0.429, "formation_energy_eV_per_atom": -0.195, "structure_is_from": "our own calculations"}], "energy_above_that_mixture_meV_per_atom": -6}, "notes_on_the_results": {"notes": ["The values with spin–orbit coupling rest on a further run, with no atom moved. All the others leave it out. In our tests on six compounds, our DFT code and VASP differed by 0.01 eV per atom on average in the coupling's effect on the formation energy. The coupling's change in the states at the Fermi level is only rough, above all near a band's edge, since its tetrahedra aren't corrected for the bands' curvature.", "The hull is built from a list of measured and predicted phases of these elements, in the same method. Most of those were relaxed by a learned potential and then loosely by DFT, which in a few left the potential's cell as it was. Where a further search of such a phase's structure and magnetic order ended lower and lowers the hull, that result counts.", "The relaxed crystal is itself among the listed phases, one from Alexandria.", "No lower state came from starting with parallel or opposed spins."]}, "run_times": {"relaxation_and_ground_state": ["The learned potential PET-MAD, first guess at the structure, which DFT may not use (7 atoms): 15 s on 4 vCPUs (AMD EPYC).", "Our DFT code, r²SCAN single point, 8 runs (7 atoms): from 12 s (144 k-points, light settings) to 36 s (144 k-points, spin-polarised, light settings) on 4 vCPUs (Intel Xeon), summing to 2.8 min.", "Our DFT code, r²SCAN single point, 5 runs: from 6 s to 22 s (both of those: 14 atoms, 72 k-points, spin-polarised, light settings) on 16 vCPUs, summing to 63 s.", "Our DFT code, r²SCAN relaxation (7 atoms, 200 k-points, 5 steps): 15 s on 16 vCPUs (Intel Xeon).", "Our DFT code, r²SCAN single point with band energies (7 atoms, 240 k-points, bands at 282 k-points): 14 s on 16 vCPUs (Intel Xeon).", "Our DFT code, r²SCAN single point with density of states (7 atoms, 100 k-points, 800-point k-mesh for the density of states): 4 s on 16 vCPUs (AMD EPYC).", "Our DFT code, r²SCAN+SOC single point with density of states (7 atoms, 100 k-points, 800-point k-mesh for the density of states): 48 s on 16 vCPUs (Intel Xeon).", "Together these used 51 vCPU-minutes."]}}